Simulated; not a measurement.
{"formula": "In2O3", "space_group": "R-3c", "property": "point defect", "of": {"defect": "Zr on In's site"}, "method": {"name": "r²SCAN supercell at one k-point, searched from several starting structures in PBEsol, corrected for its size, and set against HSE06's band edges", "program": "VASP 6.6.1, with our DFT code for the band edges and the permittivity, and pydefect 0.10.1 for the correction", "known_error": "Twenty donors' levels were 0.15 eV from measured ones on average, but the seven deeper than 0.1 eV were 0.4 off and the worst 1.4; formation energies were 0.5 eV off for Schottky and Frenkel pairs, nearly all in halides, and a like calculation of neutral oxygen vacancies was 0.8 eV off."}, "notes": ["Charges from +1 to −1 were calculated, in a supercell of 60 atoms whose images lie 9.7 Å apart. There, at one mean-value k-point, away from Γ, VASP relaxed eight defect structures with PBEsol, and then, with r²SCAN, the best at each charge that the defect held. A relaxation stops, often at its first step in the second functional, once it is predicted to gain under 4 meV more in the first or 8 meV in the second, and that gain is counted. One that runs out of steps may have up to 50 meV left. The size correction (after Kumagai and Oba) uses a static permittivity of 11.1 to 14.0 by axis.", "O₂ is taken as no richer than at 1000 K and 1 bar, and all else is at 0 K.", "The remaining notes are on the crystal's structure and ground state.", "The measured crystal that matches it was made under high pressure, and may be only metastable at normal pressure.", "A real form can lie above another if it is made at high pressure or temperature. DFT can also misrank two forms, as r²SCAN puts rutile above anatase, and hcp Co above bcc.", "The gap of an oxide of Zn, Cd, In or tetravalent Sn in r²SCAN is often half the real one."], "caution": "Some of these results are doubtful; see the notes after them.", "values": {"host_band_gap_eV": 2.74, "stable_charges": [1, 0], "transition_levels": [{"charges": "+1/0", "above_valence_band_eV": 2.72, "below_conduction_band_eV": 0.02, "kind": "shallow donor"}], "formation_energy_with_fermi_level_at_valence_band_top_eV": {"+1": -2.91, "0": -0.19}, "formation_energy_with_fermi_level_in_mid_gap_eV": -1.54, "growth_for_these_energies": {"favours_the_defect": "most", "chemical_potentials_from_elements_at_0_K_eV": {"Zr": -5.31, "In": -0.13}, "in_equilibrium_with": ["solid InO from Alexandria", "solid ZrO₂ from the Materials Project"]}}, "structure": {"cell": {"a": 5.508, "c": 14.561}, "sites": [["In", "12c", 0, 0, 0.143], ["O", "18e", 0.2966, 0, 0.25]], "relaxed_in": "r²SCAN", "starting_structure": "a measured one from the Crystallography Open Database"}, "ground_state": {"method": "r²SCAN", "program": "our DFT code", "energy_above_hull_meV_per_atom": 21, "magnetic_order": "none"}, "notes_on_the_results": {"notes": ["Its formation energy is below zero at every Fermi level, so either the crystal takes up this defect in bulk, or a competing phase that would limit it isn't listed.", "Aligned by the mean electrostatic potential, HSE06's valence-band top lies 0.75 eV below r²SCAN's, and its conduction-band bottom 0.17 eV above r²SCAN's, whose gap is 1.81 eV with the supercell's settings. Unless it is said below, a deep level stays put while those edges move, so its depth changes by that edge's shift.", "The level (+1/0) is shallow: no deeper state of its electron was found by a search that began in PBEsol, and a hydrogen-like model with a calculated band mass of 0.2 free-electron masses binds it by roughly 0.018 eV.", "At a charge of +1, it has 6 O at 2.05 to 2.21 Å, where In had 6 O at 2.13 to 2.26 Å.", "Where Zr has a partly filled d or f shell, its levels are less sure, since r²SCAN misplaces such a shell. At a charge of −1 the extra electrons spread widely from each of the search's usual starting structures that settled in PBEsol, whose conduction band lies too low. So four distorted starting structures were relaxed again at a k-point where that band lies 1.04 eV higher. None gave a settled structure with those electrons localised in the gap. A DX centre isn't ruled out.", "Only the nearest neighbours are listed, so longer bonds may be left out. HSE06 often makes so wide a gap too narrow, by a few tenths of an eV or, in the widest, by over 2 eV, so levels may lie further from one edge or both than is given, and one just inside the true gap may be missed. The edges' error also passes into the formation energies of charged states, and of those with a shallow or localised carrier.", "The remaining notes are on the crystal's structure and ground state.", "The crystal lies 21 meV per atom above another structure of this formula, a measured one (COD 2310009) in space group Ia-3."]}, "run_times": {"this_property": ["Our DFT code, r²SCAN single point (10 atoms, 4×4×4 k-mesh): 6 s on 4 vCPUs (Intel Xeon Platinum 8488C).", "Our DFT code, HSE06 single point with band energies, 2 runs (10 atoms, 4×4×4 k-mesh, bands at 1 k-point): 9 to 13 s each on 16 vCPUs (AMD EPYC).", "Our DFT code, r²SCAN single point with band energies (10 atoms, 196 k-points, bands at 4 k-points): 11 s on 4 vCPUs (Intel Xeon).", "Our DFT code, r²SCAN DFPT Γ-point phonons, permittivity and Born charges with their ground state (10 atoms, 5×5×5 k-mesh, further k-points of its own for the field's response): 52 s on 4 vCPUs (Intel Xeon 6975P-C).", "pydefect, finite-size charge corrections, 7 runs: 2 to 3 s each on 4 vCPUs (Intel Xeon), summing to 16 s.", "Its runs, timed or not, include those on the perfect crystal, and any on an element, but not those behind its hull of competing phases."]}}